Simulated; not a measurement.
{"material": "amorphous SiO₂/largely crystalline HfO₂ with an oxide layer of 50% Al and 50% Ti, at 3.6×10¹⁴ cations/cm²", "family": "thinner and thicker dipole layers between amorphous silica and largely crystalline hafnia", "design": {"dopant": "Al", "codopant": "Ti", "share": 50, "cations": 4}, "added_cations_1e14_per_cm2": {"Al": 1.81, "Ti": 1.81}, "method": "Learned potentials made this structure. NEP89 quenched the two films, and PET-MAD relaxed them, and then, with every mass set to 25 u, melted the middle of the stack at 5000 K, held it at 3200 K for 4.5 ps, cooled it to 1400 K in 9 ps and then to 100 K, and relaxed it. r²SCAN at 500 eV (PAW, Γ point, dipole correction) then relaxed it for up to 12 steps, towards 0.12 eV/Å. Atoms tagged 0 stayed where the potentials put them, and those tagged 2 moved as one body. The undoped stacks' and crystalline oxides' values were calculated beforehand in the DFT code, with the same PAW files. A threshold shift is the vacuum step of a blank, which is the same stack with a layer of HfO₂, less this stack's. The blank's layer has as many cations as this one. What HSE06 adds to the blank is taken from a blank with eight. No cell was tested for whether bonds still join the silica to the hafnia.", "check_against_measurements": "At this dose the method failed its check. With La, Al and Y, mean shifts from the blank were 0.165 V off, where predicting no shift gives 0.166, though the three came out in the measured order. From the stack with no layer, which wasn't the check's zero, they were 0.05 V off. The measured values were interpolated or scaled from other doses, and the other elements and quantities are unchecked at this one. Measured with Al alone, in other stacks: +40 mV for each 10¹⁴/cm² (Suarez-Segovia et al., IEEE Electron Device Letters), and +0.12 V for 0.56 nm of its oxide (Zheng et al., IEEE Transactions on Electron Devices, 2022). Measured with Ti alone, in other stacks: about +0.25 V for 1 nm of its oxide (Maeng et al., Applied Physics Letters 96, 082905, 2010).", "limits": "There is no silicon channel, gate metal or fixed charge, and the layer was put at the interface by hand. The potentials have no explicit long-range electrostatics. PET-MAD's energies favour large dipoles more than r²SCAN's do, so it probably exaggerates differences between layers. The slab's free faces can set its gap. The melt's height is fixed by an assumed volume for each oxide, which the added thickness mostly repeats.", "note": "This is one small glass. Its step scatters from glass to glass by 0.6 to 1.2 V, depending on the layer, so only the mean of many is a prediction. A state's shares are as the DFT code divides it among the atoms, and another division would give other shares.", "zero_of_the_shifts": "The blank only adds HfO₂ to HfO₂, which should shift nothing, yet its vacuum step lies 0.21 ± 0.05 V from that of the stack with no layer, for an unknown cause. So the zero of these shifts is unsure by about that much, and those from the blank were mostly more negative than the measured ones.", "threshold_shift_of_all_cells_V": {"mean": 0.027, "standard_error": 0.071, "cells": 127, "mean_from_the_stack_with_no_layer": 0.244}, "r2SCAN": {"vacuum_step_hafnia_less_silica_eV": -1.279, "slab_gap_eV": 3.203, "highest_filled_state_shares": {"O": 0.94, "Si": 0.0, "Hf": 0.06, "Al": 0.0, "Ti": 0.0}, "lowest_empty_state_shares": {"O": 0.21, "Si": 0.01, "Hf": 0.02, "Al": 0.0, "Ti": 0.76}, "threshold_shift_V": 0.954, "largest_force_left_eV_per_angstrom": 0.066, "dopants": {"Al": {"effective_coordination_number": 4.65, "oxygen_bond_angstrom": 1.848, "share_of_its_oxygens_on_Si": 0.78, "share_of_its_oxygens_on_Hf": 0.56}, "Ti": {"effective_coordination_number": 4.0, "oxygen_bond_angstrom": 1.84, "share_of_its_oxygens_on_Si": 0.62, "share_of_its_oxygens_on_Hf": 0.25}}, "Si_O_Si_bridges": 40, "oxygens_on_one_Si": 16, "O_O_bonds": 0}, "structure_from_the_learned_potentials": {"cell_angstrom": [10.5, 10.5, 28.0], "elements": "O Si O O O O Si O O O Si O O O Si O O Si O Si O Si O O O Si O Si Si O Si Si O O O O Si O O O O O Si O O O O O Si Si Si Si O O O O O O O O Si O O Si Si Si O O Si O Si O Hf O O O Hf Hf Hf O O O Hf Hf O O O Hf Hf O O Hf O O O O Hf O O Hf Hf Hf O O O O O O Hf O Hf O O O O O Hf O Hf Hf O Hf O Hf O O O O O O Hf O Hf O O O O O Hf Hf O O O O Al Al O O O O Ti O O O Ti", "tags": "10101111011001011011101010001011110111000010000100101010010000010110110022222221112212211212111112211222112221112121212121212121221122121211121111111111111", "positions_angstrom": [[4.557, 5.806, 15.553], [9.276, 6.598, 8.928], [1.324, 10.336, 10.514], [2.996, 5.014, 5.21], [9.131, 0.531, 10.522], [8.621, 8.641, 12.112], [7.926, 8.098, 15.525], [10.385, 10.464, 12.727], [1.563, 6.036, 6.941], [8.545, 6.728, 10.389], [0.096, 0.646, 11.244], [9.256, 2.443, 7.495], [2.486, 1.594, 8.935], [4.314, 2.753, 15.587], [8.118, 1.306, 7.384], [7.171, 9.361, 10.138], [5.2, 1.84, 13.183], [5.619, 5.34, 8.482], [3.804, 0.599, 11.172], [2.766, 0.332, 9.937], [7.931, 0.304, 13.59], [3.418, 9.474, 7.464], [2.959, 0.976, 14.023], [8.483, 7.932, 8.409], [1.08, 9.981, 15.818], [4.455, 5.193, 5.913], [5.246, 6.572, 5.551], [1.819, 4.564, 6.278], [3.42, 6.99, 15.482], [4.248, 5.209, 7.571], [4.936, 1.684, 11.499], [0.67, 3.666, 10.46], [3.125, 3.659, 13.668], [9.804, 4.463, 10.981], [0.328, 7.123, 8.874], [6.346, 7.347, 11.577], [9.053, 9.671, 13.267], [1.958, 4.413, 11.039], [0.644, 3.569, 8.782], [4.739, 2.2, 7.628], [10.146, 8.079, 6.5], [4.772, 8.794, 6.889], [7.678, 8.025, 10.97], [6.522, 4.073, 7.962], [7.016, 1.912, 6.35], [3.622, 9.763, 9.067], [6.17, 6.789, 8.009], [6.484, 1.196, 11.204], [5.922, 2.996, 6.871], [5.887, 7.631, 6.636], [7.553, 0.436, 10.157], [8.675, 8.676, 6.984], [1.753, 3.943, 16.801], [8.685, 10.321, 7.032], [0.576, 2.184, 11.161], [0.257, 4.085, 6.175], [2.465, 3.141, 6.799], [4.426, 3.115, 11.111], [2.119, 8.528, 7.318], [7.323, 1.287, 8.799], [10.026, 3.853, 7.628], [3.101, 0.407, 6.732], [5.366, 3.873, 5.611], [5.881, 5.79, 11.545], [0.922, 7.451, 7.38], [8.697, 4.318, 12.169], [8.487, 2.695, 12.302], [9.201, 5.213, 8.029], [3.863, 2.281, 14.117], [5.449, 5.387, 10.036], [3.167, 1.871, 7.479], [7.318, 8.254, 6.146], [9.765, 2.395, 21.26], [8.41, 9.399, 22.72], [3.159, 5.895, 22.73], [8.41, 5.894, 22.722], [9.778, 5.894, 21.253], [7.108, 4.142, 22.359], [9.778, 9.396, 21.252], [6.301, 7.605, 17.549], [2.14, 5.963, 15.534], [9.494, 9.235, 19.186], [1.863, 7.644, 22.36], [7.115, 7.645, 22.351], [4.282, 6.216, 19.139], [8.351, 0.659, 20.77], [5.96, 2.397, 22.788], [8.1, 0.847, 18.639], [7.968, 7.675, 18.77], [3.102, 4.137, 20.779], [7.179, 4.866, 11.926], [1.855, 0.647, 22.367], [4.553, 5.557, 12.39], [4.242, 9.334, 19.092], [7.009, 9.544, 18.843], [0.996, 7.53, 17.35], [2.841, 9.945, 15.225], [0.707, 2.395, 22.79], [5.63, 4.142, 20.975], [5.564, 2.6, 17.39], [2.617, 3.746, 18.72], [4.525, 5.895, 21.258], [0.382, 4.142, 20.977], [5.97, 5.9, 22.78], [1.681, 2.041, 18.717], [6.634, 9.052, 15.591], [3.114, 7.647, 20.776], [5.629, 0.649, 20.976], [4.513, 2.396, 21.267], [4.138, 4.228, 17.464], [2.9, 0.522, 18.715], [6.959, 2.614, 18.832], [5.971, 9.394, 22.781], [9.318, 4.639, 16.625], [5.64, 7.647, 20.964], [9.423, 2.507, 19.143], [7.108, 0.648, 22.359], [6.429, 0.835, 17.142], [4.525, 9.397, 21.259], [10.446, 9.384, 17.362], [3.151, 2.398, 22.748], [2.659, 7.62, 18.707], [8.352, 4.136, 20.771], [8.327, 4.178, 18.606], [0.718, 5.898, 22.784], [9.614, 5.863, 18.942], [3.159, 9.398, 22.732], [4.272, 2.243, 19.004], [0.381, 0.649, 20.976], [3.1, 0.659, 20.781], [5.502, 5.834, 17.614], [9.122, 4.834, 13.661], [1.857, 4.142, 22.366], [8.402, 2.397, 22.739], [1.638, 9.497, 18.666], [0.392, 7.646, 20.967], [1.802, 5.649, 18.802], [8.365, 7.647, 20.766], [5.601, 9.487, 17.358], [0.592, 5.614, 17.185], [9.279, 0.465, 17.16], [0.717, 9.392, 22.783], [3.828, 0.161, 16.834], [7.042, 5.77, 18.991], [3.238, 4.388, 15.746], [3.415, 4.3, 11.968], [6.753, 4.273, 16.92], [9.124, 8.744, 14.588], [7.335, 3.073, 14.691], [8.847, 8.005, 16.925], [8.126, 4.753, 15.221], [7.596, 6.519, 15.194], [3.694, 7.827, 16.908], [3.331, 8.18, 14.414], [7.264, 1.93, 13.343]]}, "structure_after_r2SCAN": {"cell_angstrom": [10.5, 10.5, 28.0], "elements": "O Si O O O O Si O O O Si O O O Si O O Si O Si O Si O O O Si O Si Si O Si Si O O O O Si O O O O O Si O O O O O Si Si Si Si O O O O O O O O Si O O Si Si Si O O Si O Si O Hf O O O Hf Hf Hf O O O Hf Hf O O O Hf Hf O O Hf O O O O Hf O O Hf Hf Hf O O O O O O Hf O Hf O O O O O Hf O Hf Hf O Hf O Hf O O O O O O Hf O Hf O O O O O Hf Hf O O O O Al Al O O O O Ti O O O Ti", "tags": "10101111011001011011101010001011110111000010000100101010010000010110110022222221112212211212111112211222112221112121212121212121221122121211121111111111111", "positions_angstrom": [[4.831, 5.552, 15.546], [9.276, 6.598, 8.928], [1.325, 10.294, 10.47], [2.996, 5.014, 5.21], [9.148, 0.458, 10.464], [8.654, 8.578, 12.08], [8.18, 7.888, 15.526], [10.406, 10.41, 12.687], [1.563, 6.036, 6.941], [8.524, 6.688, 10.367], [0.097, 0.592, 11.207], [9.256, 2.443, 7.495], [2.486, 1.594, 8.935], [4.476, 2.547, 15.576], [8.118, 1.306, 7.384], [7.165, 9.31, 10.121], [5.269, 1.744, 13.149], [5.619, 5.34, 8.482], [3.788, 0.595, 11.174], [2.762, 0.326, 9.932], [7.975, 0.163, 13.608], [3.418, 9.474, 7.464], [3.084, 0.796, 14.032], [8.483, 7.932, 8.409], [1.346, 9.693, 15.814], [4.455, 5.193, 5.913], [5.246, 6.572, 5.551], [1.819, 4.564, 6.278], [3.708, 6.751, 15.5], [4.248, 5.209, 7.571], [4.977, 1.629, 11.474], [0.684, 3.623, 10.462], [3.22, 3.497, 13.668], [9.819, 4.409, 10.984], [0.328, 7.123, 8.874], [6.353, 7.306, 11.606], [9.121, 9.565, 13.255], [1.994, 4.322, 11.052], [0.644, 3.569, 8.782], [4.739, 2.2, 7.628], [10.146, 8.079, 6.5], [4.772, 8.794, 6.889], [7.67, 7.98, 10.967], [6.522, 4.073, 7.962], [7.016, 1.912, 6.35], [3.622, 9.763, 9.067], [6.17, 6.789, 8.009], [6.497, 1.098, 11.18], [5.922, 2.996, 6.871], [5.887, 7.631, 6.636], [7.565, 0.381, 10.127], [8.675, 8.676, 6.984], [2.018, 3.713, 16.849], [8.685, 10.321, 7.032], [0.57, 2.131, 11.138], [0.257, 4.085, 6.175], [2.465, 3.141, 6.799], [4.504, 3.072, 11.094], [2.119, 8.528, 7.318], [7.323, 1.287, 8.799], [10.026, 3.853, 7.628], [3.101, 0.407, 6.732], [5.366, 3.873, 5.611], [5.91, 5.74, 11.567], [0.922, 7.451, 7.38], [8.714, 4.211, 12.168], [8.443, 2.594, 12.214], [9.201, 5.213, 8.029], [3.95, 2.124, 14.116], [5.496, 5.365, 10.041], [3.167, 1.871, 7.479], [7.318, 8.254, 6.146], [10.073, 2.122, 21.271], [8.718, 9.126, 22.732], [3.467, 5.622, 22.742], [8.718, 5.622, 22.733], [10.086, 5.621, 21.265], [7.416, 3.87, 22.371], [10.086, 9.123, 21.263], [6.604, 7.366, 17.576], [2.413, 5.748, 15.583], [9.791, 8.941, 19.199], [2.171, 7.372, 22.372], [7.423, 7.373, 22.363], [4.583, 5.944, 19.164], [8.659, 0.386, 20.781], [6.268, 2.124, 22.8], [8.364, 0.609, 18.647], [8.264, 7.436, 18.783], [3.41, 3.864, 20.79], [7.224, 4.844, 11.974], [2.163, 0.374, 22.379], [4.579, 5.477, 12.401], [4.528, 9.079, 19.109], [7.295, 9.298, 18.861], [1.28, 7.286, 17.388], [3.095, 9.741, 15.211], [1.015, 2.122, 22.801], [5.938, 3.87, 20.987], [5.84, 2.361, 17.367], [2.917, 3.498, 18.745], [4.833, 5.622, 21.269], [0.69, 3.87, 20.988], [6.278, 5.627, 22.791], [1.976, 1.795, 18.756], [6.869, 8.815, 15.614], [3.422, 7.374, 20.787], [5.937, 0.376, 20.987], [4.821, 2.124, 21.278], [4.426, 3.993, 17.483], [3.189, 0.273, 18.732], [7.219, 2.388, 18.818], [6.279, 9.121, 22.793], [9.579, 4.414, 16.62], [5.948, 7.374, 20.975], [9.691, 2.248, 19.145], [7.416, 0.375, 22.37], [6.694, 0.592, 17.16], [4.833, 9.124, 21.271], [10.738, 9.136, 17.389], [3.459, 2.125, 22.76], [2.944, 7.368, 18.737], [8.66, 3.863, 20.783], [8.608, 3.924, 18.612], [1.026, 5.626, 22.796], [9.92, 5.586, 18.963], [3.467, 9.125, 22.743], [4.566, 1.985, 18.995], [0.689, 0.377, 20.988], [3.408, 0.386, 20.792], [5.788, 5.606, 17.63], [9.234, 4.612, 13.661], [2.165, 3.869, 22.378], [8.71, 2.124, 22.75], [1.923, 9.258, 18.693], [0.7, 7.373, 20.978], [2.094, 5.404, 18.836], [8.673, 7.374, 20.778], [5.879, 9.236, 17.385], [0.858, 5.38, 17.239], [9.55, 0.204, 17.187], [1.025, 9.12, 22.794], [4.087, -0.108, 16.83], [7.337, 5.517, 18.995], [3.478, 4.183, 15.799], [3.459, 4.205, 11.979], [7.027, 4.041, 16.915], [9.298, 8.583, 14.53], [7.462, 2.875, 14.712], [9.132, 7.786, 16.904], [8.33, 4.532, 15.269], [7.838, 6.307, 15.228], [4.006, 7.526, 16.958], [3.62, 7.968, 14.463], [7.313, 1.793, 13.335]]}, "run_times": ["melt and quench of 2 cells with the learned potential PET-MAD, 64 runs (155 atoms): 1,878 to 4,129 s each on 4 vCPUs (AMD EPYC, Intel Xeon).", "r²SCAN relaxation, 128 runs (155 atoms): 105 to 705 s each on 16 vCPUs (AMD EPYC, Intel Xeon).", "HSE06 single point, 4 runs (155 atoms): 358 to 824 s each on 16 vCPUs (AMD EPYC, Intel Xeon)."]}